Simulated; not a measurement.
{"formula": "BaHo2CuO5", "space_group": "Pnma", "property": "relaxed structure and ground state", "method": {"name": "r²SCAN+rVV10", "program": "our DFT code", "in_general": "The crystal is relaxed with density functional theory in our DFT code, a plane-wave PAW code, using r²SCAN+rVV10, with spin. That is r²SCAN, a meta-GGA functional, with the nonlocal rVV10 term for dispersion forces. DFT starts from a learned potential's guess (PET-MAD or PET-OMat) where that lies near the starting structure, and from the starting structure too where the guess goes far. A few collinear magnetic orders are tried wherever a moment survives, and the relaxation keeps the starting symmetry unless such an order lowers it. All this is at 0 K, for perfectly ordered crystals, without zero-point energy, spin–orbit coupling or a Hubbard U.", "caveats": ["Holding 4f in the core leaves false steps in formation energy. Beyond La's own error against measurement, our sesquioxides in plain r²SCAN are bound too weakly by 0.4 eV for each Pr, 0.25 for Nd and 0.1 for Sm, and too strongly by up to 0.1 for Tb to Er and 0.2 for Tm.", "The steps are smaller in alloys. The energy above competing phases mostly cancels these steps. A frozen 4f shell overstates the lanthanides' contraction. In our r²SCAN tests against measured cells, insulators' volumes were typically 2% too large with Pr or Nd and 1 to 2% too small with Dy to Tm, against 0.5% too large with Y, La or Lu.", "Our PAW files hold the 4f electrons of Ho in the core, as those of a trivalent ion, so its 4f moments and levels are left out unless a method treats that shell by name."]}, "notes": ["Ho is calculated as trivalent, with its 4f electrons held in the core, so their moment and levels are left out. Its PAW file is pslibrary's, regenerated by Quantum ESPRESSO 7.5's atomic code with an added f projector that was set by agreement with VASP.", "Holding 4f in the core leaves false steps in formation energy. Beyond La's own error against measurement, our sesquioxides in plain r²SCAN are bound too weakly by 0.4 eV for each Pr, 0.25 for Nd and 0.1 for Sm, and too strongly by up to 0.1 for Tb to Er and 0.2 for Tm. Gd's and Lu's, with 4f in the valence, are 0.15 and 0.2 too weak on that scale. The steps are smaller in alloys. The energy above competing phases mostly cancels these steps. A frozen 4f shell overstates the lanthanides' contraction. In our r²SCAN tests against measured cells, insulators' volumes were typically 2% too large with Pr or Nd and 1 to 2% too small with Dy to Tm, against 0.5% too large with Y, La or Lu."], "structure": {"cell": {"a": 12.06, "b": 5.616, "c": 7.065}, "sites": [["Ba", "4c", 0.0952, 0.25, 0.0697], ["Ho", "4c", 0.2117, 0.25, 0.6161], ["Ho", "4c", 0.4256, 0.25, 0.8977], ["Cu", "4c", 0.3394, 0.25, 0.285], ["O", "4c", 0.3991, 0.25, 0.582], ["O", "8d", 0.067, 0.5063, 0.6654], ["O", "8d", 0.2274, 0.004, 0.3568]], "relaxed_in": "r²SCAN+rVV10", "starting_structure": "a measured one from the Crystallography Open Database", "before_relaxation": {"space_group": "Pnma", "cell": {"a": 12.182, "b": 5.663, "c": 7.134}, "sites": [["Ba", "4c", 0.0952, 0.25, 0.0696], ["Ho", "4c", 0.2116, 0.25, 0.6162], ["Ho", "4c", 0.426, 0.25, 0.8957], ["Cu", "4c", 0.3405, 0.25, 0.287], ["O", "4c", 0.3996, 0.25, 0.5806], ["O", "8d", 0.0672, 0.5073, 0.666], ["O", "8d", 0.2278, 0.004, 0.3562]]}}, "values": {"volume_Å3_per_atom": 13.29, "density_g_per_cm3": 8.48, "band_gap_eV": 1.59, "least_direct_gap_eV": 1.59, "magnetic_order_without_4f_moments": "antiferromagnetic", "net_spin_moment_without_4f_moments_μB_per_formula_unit": 0.0, "largest_atomic_spin_moment_without_4f_moments_μB": 0.63}, "measured": ["Measured at an unlisted temperature: a = 12.182 Å, b = 5.663 Å and c = 7.134 Å (Salinas-Sanchez et al., Journal of Solid State Chemistry, 1992; COD 1006052). The relaxed volume is 2.8% smaller. In the measured cell, the relaxed fractional coordinates put every atom within 0.02 Å of its measured place."], "notes_on_the_results": {"notes": ["Relaxed BaHo₂CuO₅: space group Pnma, 36 atoms in the primitive cell, 13.29 Å³ per atom, 8.48 g/cm³", "Neighbours: Ba has 11 O at 2.60 to 3.22 Å. Ho1 has 7 O at 2.27 to 2.34 Å. Ho2 has 7 O at 2.25 to 2.35 Å and 1 Cu at 2.93 Å. Cu has 5 O (2 at 1.97, 2 at 2.00 and 1 at 2.22 Å) and 2 Ho at 2.80 and 2.93 Å [CuO₅ square pyramid]. O1 has 1 Cu at 2.22 Å, 2 Ho at 2.25 and 2.27 Å and 3 Ba (1 at 2.60 and 2 at 2.81 Å). O2 and O3 have 1 Cu at 1.97 to 2.00 Å, 3 Ho at 2.28 to 2.35 Å and 2 Ba at 2.93 to 3.22 Å. The shortest Ba–Cu distance is 3.25 Å, Ho–Ho 3.26 Å, Ba–Ho 3.50 Å and Ba–Ba 3.76 Å.", "Formation energy: −3.110 eV per atom, from bcc Ba (space group Im-3m), hcp Ho (space group P6_3/mmc; taken without spin, though weak 5d moments would lower it by about 20 meV per atom), fcc Cu (space group Fm-3m) and O₂ molecules.", "Magnetism: antiferromagnetic, with no net moment. Spins are opposed in half of the Cu–Cu pairs at 5.00 Å and in all at 5.62 Å. The spins form alternating (011) layers, 4.4 Å apart. The moments within atomic spheres, whose radii are about 0.4 of each atom's shortest bond and so grow with it, are Cu ±0.63, O2 ±0.08, O3 ±0.09 μB. Ho's 4f moment is left out, since its 4f electrons are held in the core.", "This is the lowest state found from 14 collinear starts. On the structure relaxed from parallel spins, rougher runs with fewer k-points give the states these energies in meV per Cu, by the share of Cu–Cu pairs that are opposed: this order (half at 5.00 Å, half at 5.67 Å, none at 6.05 Å and all at 7.06 Å), −10.6; half at 5.00 Å, half at 5.67 Å, none at 6.05 Å and none at 7.06 Å, −10.6; none at 5.00 Å, all at 5.67 Å, all at 6.05 Å and none at 7.06 Å, −8.8; all at 5.00 Å, none at 5.67 Å, all at 6.05 Å and none at 7.06 Å, −7.2; parallel, 0. With the full k-points, and relaxed only where that promised a gain, this state lies 10.7 meV per Cu below parallel spins. Relaxing this order promised next to no gain, so its structure is the one to which the parallel start relaxed. The list leaves out further states, from −7.0 up.", "Band gap (r²SCAN+rVV10): 1.59 eV, direct. That is in the zone of the magnetic cell, which is twice as large as the crystal's primitive cell and folds its bands."]}, "run_times": {"this_calculation": ["The learned potential PET-OMat, first guess at the structure, which DFT may not use (36 atoms): 11 s on 4 vCPUs (AMD EPYC).", "Our DFT code, r²SCAN+rVV10 single point, 22 runs (spin-polarised): from 10 s (36 atoms, 24 k-points) to 77 s (72 atoms, 48 k-points) on 16 vCPUs, summing to 10 min.", "Our DFT code, r²SCAN+rVV10 single point (36 atoms, 24 k-points, light settings): 19 s on 4 vCPUs (Intel Xeon).", "Our DFT code, r²SCAN+rVV10 relaxation (36 atoms, 40 k-points, spin-polarised, 6 steps): 27 s on 16 vCPUs (AMD EPYC).", "Our DFT code, r²SCAN+rVV10 single point with band energies, 4 runs (72 atoms, 48 k-points, spin-polarised): from 1.8 min (bands at 15 k-points) to 3.3 min (bands at 55 k-points) on 16 vCPUs, summing to 9.4 min.", "Together these used 5.4 vCPU-hours."]}}